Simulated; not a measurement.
{"material": "amorphous Ga₀.₇Zr₀.₃O₁.₆₅ on GaN", "family": "amorphous insulators on GaN and silicon carbide", "design": {"channel": "GaN", "host": "Ga", "guest": "Zr", "share": 0.3, "nitrogen": 0}, "what": "one periodic stack of amorphous Ga₀.₇Zr₀.₃O₁.₆₅ and GaN(0001), with two interfaces", "formula": "Ga152Zr14H18N120O85", "method": "Quenched from the melt with the learned potential PET-MAD, and partly relaxed in r²SCAN with the channel's inner planes held. The barriers use this stack's line-up, HSE06 edges for the channel, and dielectric-dependent PBE0 edges for the vibrating glass. The channel is two mirrored halves, whose backs are capped with hydrogen and face each other across a gap.", "check_against_measurements": {"summary": "Barriers for holes were compared with 18 photoemission values from three groups, mostly of simple oxides on GaN. A change of insulator within one group's values was 0.63 eV off, against 1.03 eV for predicting no change, but among the metal oxides alone it was hardly better than predicting no change. Barriers for electrons failed the same check (1.6 eV off, no better than no change), and oxynitrides, the interface's own dipole and the other properties are unchecked.", "properties": {"barrier for holes": {"bar": "missed, with an error in a change of 0.63 eV, where 0.5 was allowed and predicting no change gives 1.03", "least_change_taken_as_resolved": "0.65 eV"}}, "failed": {"barrier for electrons": "an error in a change of 1.63 eV, against a bar of 0.50 and 1.60 for predicting no change"}}, "known_limit": "Against 12 measured cases on GaN and SiC, ten of this method's conduction edges were within about 0.8 eV, as often high as low. MgO's was about 3 eV too low, and that of an oxide of Al and Ti 1.5 eV too high. So a change in the barrier for electrons between insulators was no better than predicting none.", "caveats": ["By our own rule, a cell is partly crystallised if its cations' strongest Bragg peak is over half a perfect crystal's. Glassy ones have 0.15 to 0.4 of it, and some lie between.", "The hybrid's gaps of these glasses can miss those of real films by about 2 eV either way. Silica's is 9.9 eV against a measured 8.9 (Afanas'ev and Stesmans, 2000), and MgO's barriers on GaN are 2.3 eV for holes and 0.1 for electrons, against a measured 1.2 and 2.8 (Supardan and colleagues, 2019)."], "against_photoemission": "This very pair wasn't compared. In the check's Ga₂O₃ on GaN, the insulator's conduction edge over the channel's valence edge is 0.38 eV below one group's measured value, and the barrier for holes is within 0.1 eV of one group's measured value. This design may miss by another amount.", "quench_ps": 13.8, "partly_crystallised": false, "strongest_bragg_peak_of_the_cations": 0.211, "barriers_ev": {"electrons": 0.669, "holes": 1.478}, "r2scan_gap_at_one_k_point_ev": 2.381, "largest_force_left_ev_angstrom": 0.047, "structure_from_learned_potential": {"lattice_angstrom": [[9.567, 5.524, 0.0], [-9.567, 5.524, 0.0], [0.0, 0.0, 46.128]], "sites_fractional": [["Ga", 0.9976, 0.4991, 0.6078], ["Ga", 0.1675, 0.8363, 0.6079], ["Ga", 0.0032, 0.0061, 0.6042], ["Ga", 0.1689, 0.3318, 0.6074], ["Ga", 0.3308, 0.6677, 0.6074], ["Ga", 0.3363, 0.1677, 0.6074], ["Ga", 0.5035, 0.5042, 0.6079], ["Ga", 0.6726, 0.8394, 0.6105], ["Ga", 0.5045, 0.0038, 0.6096], ["Ga", 0.6688, 0.3376, 0.6095], ["Ga", 0.8342, 0.6717, 0.6082], ["Ga", 0.836, 0.1718, 0.6101], ["N", 0.1645, 0.6662, 0.5938], ["N", 0.3375, 0.0014, 0.5944], ["N", 0.1732, 0.1702, 0.5926], ["N", 0.3349, 0.5023, 0.5944], ["N", 0.502, 0.8348, 0.5962], ["N", 0.5024, 0.3365, 0.5947], ["N", 0.6677, 0.6725, 0.5944], ["N", 0.8337, 0.0058, 0.594], ["N", 0.6697, 0.1717, 0.5947], ["N", 0.833, 0.5036, 0.5947], ["N", 0.0006, 0.8355, 0.5936], ["N", 0.0026, 0.3346, 0.5948], ["Ga", 0.1662, 0.6664, 0.5519], ["Ga", 0.3342, 0.0, 0.5522], ["Ga", 0.1682, 0.1676, 0.551], ["Ga", 0.3337, 0.5003, 0.5521], ["Ga", 0.5009, 0.8339, 0.5529], ["Ga", 0.5007, 0.3338, 0.5523], ["Ga", 0.6669, 0.668, 0.5523], ["Ga", 0.8322, 0.0008, 0.552], ["Ga", 0.6672, 0.1675, 0.5526], ["Ga", 0.8328, 0.5002, 0.5523], ["Ga", 0.0, 0.8328, 0.5516], ["Ga", 0.9998, 0.3329, 0.5523], ["N", 0.0, 0.5, 0.5381], ["N", 0.1667, 0.8333, 0.5381], ["N", 0.0, 0.0, 0.5381], ["N", 0.1667, 0.3333, 0.5381], ["N", 0.3333, 0.6667, 0.5381], ["N", 0.3333, 0.1667, 0.5381], ["N", 0.5, 0.5, 0.5381], ["N", 0.6667, 0.8333, 0.5381], ["N", 0.5, 0.0, 0.5381], ["N", 0.6667, 0.3333, 0.5381], ["N", 0.8333, 0.6667, 0.5381], ["N", 0.8333, 0.1667, 0.5381], ["Ga", 0.0, 0.5, 0.4956], ["Ga", 0.1667, 0.8333, 0.4956], ["Ga", 0.0, 0.0, 0.4956], ["Ga", 0.1667, 0.3333, 0.4956], ["Ga", 0.3333, 0.6667, 0.4956], ["Ga", 0.3333, 0.1667, 0.4956], ["Ga", 0.5, 0.5, 0.4956], ["Ga", 0.6667, 0.8333, 0.4956], ["Ga", 0.5, 0.0, 0.4956], ["Ga", 0.6667, 0.3333, 0.4956], ["Ga", 0.8333, 0.6667, 0.4956], ["Ga", 0.8333, 0.1667, 0.4956], ["N", 0.1667, 0.6667, 0.4818], ["N", 0.3333, 1.0, 0.4818], ["N", 0.1667, 0.1667, 0.4818], ["N", 0.3333, 0.5, 0.4818], ["N", 0.5, 0.8333, 0.4818], ["N", 0.5, 0.3333, 0.4818], ["N", 0.6667, 0.6667, 0.4818], ["N", 0.8333, 1.0, 0.4818], ["N", 0.6667, 0.1667, 0.4818], ["N", 0.8333, 0.5, 0.4818], ["N", 0.0, 0.8333, 0.4818], ["N", 1.0, 0.3333, 0.4818], ["Ga", 0.1667, 0.6667, 0.4393], ["Ga", 0.3333, 1.0, 0.4393], ["Ga", 0.1667, 0.1667, 0.4393], ["Ga", 0.3333, 0.5, 0.4393], ["Ga", 0.5, 0.8333, 0.4393], ["Ga", 0.5, 0.3333, 0.4393], ["Ga", 0.6667, 0.6667, 0.4393], ["Ga", 0.8333, 1.0, 0.4393], ["Ga", 0.6667, 0.1667, 0.4393], ["Ga", 0.8333, 0.5, 0.4393], ["Ga", 0.0, 0.8333, 0.4393], ["Ga", 1.0, 0.3333, 0.4393], ["N", 0.0, 0.5, 0.4255], ["N", 0.1667, 0.8333, 0.4255], ["N", 0.0, 0.0, 0.4255], ["N", 0.1667, 0.3333, 0.4255], ["N", 0.3333, 0.6667, 0.4255], ["N", 0.3333, 0.1667, 0.4255], ["N", 0.5, 0.5, 0.4255], ["N", 0.6667, 0.8333, 0.4255], ["N", 0.5, 0.0, 0.4255], ["N", 0.6667, 0.3333, 0.4255], ["N", 0.8333, 0.6667, 0.4255], ["N", 0.8333, 0.1667, 0.4255], ["Ga", 0.0, 0.5, 0.383], ["Ga", 0.1667, 0.8333, 0.383], ["Ga", 0.0, 0.0, 0.383], ["Ga", 0.1667, 0.3333, 0.383], ["Ga", 0.3333, 0.6667, 0.383], ["Ga", 0.3333, 0.1667, 0.383], ["Ga", 0.5, 0.5, 0.383], ["Ga", 0.6667, 0.8333, 0.383], ["Ga", 0.5, 0.0, 0.383], ["Ga", 0.6667, 0.3333, 0.383], ["Ga", 0.8333, 0.6667, 0.383], ["Ga", 0.8333, 0.1667, 0.383], ["N", 0.1667, 0.6667, 0.3692], ["N", 0.3333, 1.0, 0.3692], ["N", 0.1667, 0.1667, 0.3692], ["N", 0.3333, 0.5, 0.3692], ["N", 0.5, 0.8333, 0.3692], ["N", 0.5, 0.3333, 0.3692], ["N", 0.6667, 0.6667, 0.3692], ["N", 0.8333, 1.0, 0.3692], ["N", 0.6667, 0.1667, 0.3692], ["N", 0.8333, 0.5, 0.3692], ["N", 0.0, 0.8333, 0.3692], ["N", 1.0, 0.3333, 0.3692], ["H", 0.3333, 1.0, 0.3471], ["H", 0.1667, 0.1667, 0.3471], ["H", 0.3333, 0.5, 0.3471], ["H", 0.5, 0.8333, 0.3471], ["H", 0.6667, 0.6667, 0.3471], ["H", 0.6667, 0.1667, 0.3471], ["H", 0.8333, 0.5, 0.3471], ["H", 0.0, 0.8333, 0.3471], ["H", 1.0, 0.3333, 0.3471], ["Ga", 0.9959, 0.4921, 0.0013], ["Ga", 0.1618, 0.8241, 0.9972], ["Ga", 0.0011, 0.0007, 0.9979], ["Ga", 0.1657, 0.3318, 0.0031], ["Ga", 0.3303, 0.6657, 0.0027], ["Ga", 0.3286, 0.1603, 0.9968], ["Ga", 0.495, 0.4964, 0.0022], ["Ga", 0.6673, 0.8321, 0.9991], ["Ga", 0.4957, 0.9966, 0.9999], ["Ga", 0.6604, 0.3292, 0.001], ["Ga", 0.8284, 0.6587, 0.9993], ["Ga", 0.8297, 0.1609, 0.0025], ["N", 0.1606, 0.6615, 0.0144], ["N", 0.3259, 0.9923, 0.0127], ["N", 0.1663, 0.1636, 0.0135], ["N", 0.3322, 0.5001, 0.0156], ["N", 0.5014, 0.833, 0.0139], ["N", 0.4915, 0.3272, 0.0142], ["N", 0.6654, 0.6643, 0.0134], ["N", 0.8339, 0.9953, 0.0142], ["N", 0.6621, 0.1626, 0.014], ["N", 0.8297, 0.4941, 0.0144], ["N", 0.997, 0.8295, 0.0114], ["N", 0.9964, 0.3288, 0.0155], ["Ga", 0.1656, 0.6667, 0.0564], ["Ga", 0.3319, 0.999, 0.0553], ["Ga", 0.1671, 0.1654, 0.0559], ["Ga", 0.3335, 0.5002, 0.0573], ["Ga", 0.5013, 0.8342, 0.0562], ["Ga", 0.498, 0.3316, 0.0562], ["Ga", 0.6672, 0.667, 0.056], ["Ga", 0.834, 0.9989, 0.0562], ["Ga", 0.6657, 0.1661, 0.0564], ["Ga", 0.8328, 0.4993, 0.0564], ["Ga", 0.0002, 0.8332, 0.0549], ["Ga", 0.9996, 0.3332, 0.0572], ["N", 0.0, 0.5, 0.0702], ["N", 0.1667, 0.8333, 0.0702], ["N", 0.0, 0.0, 0.0702], ["N", 0.1667, 0.3333, 0.0702], ["N", 0.3333, 0.6667, 0.0702], ["N", 0.3333, 0.1667, 0.0702], ["N", 0.5, 0.5, 0.0702], ["N", 0.6667, 0.8333, 0.0702], ["N", 0.5, 0.0, 0.0702], ["N", 0.6667, 0.3333, 0.0702], ["N", 0.8333, 0.6667, 0.0702], ["N", 0.8333, 0.1667, 0.0702], ["Ga", 0.0, 0.5, 0.1126], ["Ga", 0.1667, 0.8333, 0.1126], ["Ga", 0.0, 0.0, 0.1126], ["Ga", 0.1667, 0.3333, 0.1126], ["Ga", 0.3333, 0.6667, 0.1126], ["Ga", 0.3333, 0.1667, 0.1126], ["Ga", 0.5, 0.5, 0.1126], ["Ga", 0.6667, 0.8333, 0.1126], ["Ga", 0.5, 0.0, 0.1126], ["Ga", 0.6667, 0.3333, 0.1126], ["Ga", 0.8333, 0.6667, 0.1126], ["Ga", 0.8333, 0.1667, 0.1126], ["N", 0.1667, 0.6667, 0.1265], ["N", 0.3333, 1.0, 0.1265], ["N", 0.1667, 0.1667, 0.1265], ["N", 0.3333, 0.5, 0.1265], ["N", 0.5, 0.8333, 0.1265], ["N", 0.5, 0.3333, 0.1265], ["N", 0.6667, 0.6667, 0.1265], ["N", 0.8333, 1.0, 0.1265], ["N", 0.6667, 0.1667, 0.1265], ["N", 0.8333, 0.5, 0.1265], ["N", 0.0, 0.8333, 0.1265], ["N", 1.0, 0.3333, 0.1265], ["Ga", 0.1667, 0.6667, 0.1689], ["Ga", 0.3333, 1.0, 0.1689], ["Ga", 0.1667, 0.1667, 0.1689], ["Ga", 0.3333, 0.5, 0.1689], ["Ga", 0.5, 0.8333, 0.1689], ["Ga", 0.5, 0.3333, 0.1689], ["Ga", 0.6667, 0.6667, 0.1689], ["Ga", 0.8333, 1.0, 0.1689], ["Ga", 0.6667, 0.1667, 0.1689], ["Ga", 0.8333, 0.5, 0.1689], ["Ga", 0.0, 0.8333, 0.1689], ["Ga", 1.0, 0.3333, 0.1689], ["N", 0.0, 0.5, 0.1828], ["N", 0.1667, 0.8333, 0.1828], ["N", 0.0, 0.0, 0.1828], ["N", 0.1667, 0.3333, 0.1828], ["N", 0.3333, 0.6667, 0.1828], ["N", 0.3333, 0.1667, 0.1828], ["N", 0.5, 0.5, 0.1828], ["N", 0.6667, 0.8333, 0.1828], ["N", 0.5, 0.0, 0.1828], ["N", 0.6667, 0.3333, 0.1828], ["N", 0.8333, 0.6667, 0.1828], ["N", 0.8333, 0.1667, 0.1828], ["Ga", 0.0, 0.5, 0.2252], ["Ga", 0.1667, 0.8333, 0.2252], ["Ga", 0.0, 0.0, 0.2252], ["Ga", 0.1667, 0.3333, 0.2252], ["Ga", 0.3333, 0.6667, 0.2252], ["Ga", 0.3333, 0.1667, 0.2252], ["Ga", 0.5, 0.5, 0.2252], ["Ga", 0.6667, 0.8333, 0.2252], ["Ga", 0.5, 0.0, 0.2252], ["Ga", 0.6667, 0.3333, 0.2252], ["Ga", 0.8333, 0.6667, 0.2252], ["Ga", 0.8333, 0.1667, 0.2252], ["N", 0.1667, 0.6667, 0.2391], ["N", 0.3333, 1.0, 0.2391], ["N", 0.1667, 0.1667, 0.2391], ["N", 0.3333, 0.5, 0.2391], ["N", 0.5, 0.8333, 0.2391], ["N", 0.5, 0.3333, 0.2391], ["N", 0.6667, 0.6667, 0.2391], ["N", 0.8333, 1.0, 0.2391], ["N", 0.6667, 0.1667, 0.2391], ["N", 0.8333, 0.5, 0.2391], ["N", 0.0, 0.8333, 0.2391], ["N", 1.0, 0.3333, 0.2391], ["H", 0.3333, 1.0, 0.2612], ["H", 0.1667, 0.1667, 0.2612], ["H", 0.3333, 0.5, 0.2612], ["H", 0.5, 0.8333, 0.2612], ["H", 0.6667, 0.6667, 0.2612], ["H", 0.6667, 0.1667, 0.2612], ["H", 0.8333, 0.5, 0.2612], ["H", 0.0, 0.8333, 0.2612], ["H", 1.0, 0.3333, 0.2612], ["O", 0.2428, 0.2414, 0.7022], ["O", 0.724, 0.9635, 0.8204], ["Ga", 0.337, 0.5166, 0.9457], ["Ga", 0.523, 0.2755, 0.7636], ["O", 0.2447, 0.4451, 0.9118], ["O", 0.1336, 0.6928, 0.701], ["Ga", 0.8505, 0.9974, 0.7365], ["O", 0.2747, 0.6329, 0.8021], ["O", 0.2954, 0.6354, 0.648], ["O", 0.4828, 0.9926, 0.9597], ["O", 0.7923, 0.9157, 0.9071], ["O", 0.8476, 0.7261, 0.7028], ["Ga", 0.3776, 0.3034, 0.886], ["Ga", 0.9753, 0.6252, 0.9433], ["O", 0.9621, 0.2052, 0.9153], ["O", 0.5134, 0.2843, 0.8032], ["O", 0.3132, 0.5063, 0.7001], ["O", 0.0337, 0.059, 0.7525], ["Zr", 0.4122, 0.4102, 0.7229], ["O", 0.0281, 0.8859, 0.9096], ["Ga", 0.005, 0.3242, 0.9463], ["Zr", 0.678, 0.5399, 0.678], ["O", 0.1993, 0.3239, 0.6471], ["O", 0.5681, 0.6484, 0.8062], ["Ga", 0.6449, 0.762, 0.9245], ["O", 0.1453, 0.7758, 0.957], ["Ga", 0.9055, 0.8836, 0.8794], ["O", 0.5032, 0.5178, 0.6483], ["O", 0.582, 0.9146, 0.7048], ["O", 0.4681, 0.7638, 0.8548], ["Zr", 0.9453, 0.6383, 0.7229], ["O", 0.4962, 0.3226, 0.915], ["Ga", 0.1344, 0.2355, 0.7809], ["Ga", 0.181, 0.1562, 0.6658], ["O", 0.3195, 0.1322, 0.9572], ["O", 0.6128, 0.4639, 0.753], ["O", 0.2924, 0.8667, 0.8509], ["O", 0.1636, 0.8209, 0.6468], ["O", 0.0049, 0.5108, 0.8228], ["Ga", 0.17, 0.0393, 0.9309], ["O", 0.889, 0.8742, 0.8004], ["O", 0.8143, 0.6108, 0.9599], ["Ga", 0.1448, 0.6625, 0.6608], ["O", 0.0411, 0.5606, 0.753], ["O", 0.9859, 0.2094, 0.8074], ["O", 0.7136, 0.8802, 0.6499], ["O", 0.8185, 0.4821, 0.6976], ["Ga", 0.6195, 0.0764, 0.7259], ["Zr", 0.3095, 0.5718, 0.8791], ["O", 0.7042, 0.4536, 0.8655], ["O", 0.8521, 0.1651, 0.9632], ["O", 0.7599, 0.0803, 0.7532], ["O", 0.0182, 0.0257, 0.9575], ["O", 0.6649, 0.3504, 0.65], ["O", 0.517, 0.9748, 0.9049], ["O", 0.3449, 0.2279, 0.75], ["O", 0.7022, 0.8151, 0.7461], ["O", 0.0016, 0.8149, 0.8563], ["Ga", 0.8266, 0.4172, 0.8891], ["O", 0.711, 0.2755, 0.9132], ["O", 0.1746, 0.0985, 0.8015], ["O", 0.8137, 0.6873, 0.6478], ["O", 0.5758, 0.1489, 0.7571], ["Zr", 0.5232, 0.1566, 0.9294], ["O", 0.1483, 0.7868, 0.7973], ["O", 0.4104, 0.2276, 0.8536], ["O", 0.9887, 0.4982, 0.6483], ["O", 0.4622, 0.5839, 0.7543], ["Zr", 0.6891, 0.6602, 0.7695], ["Zr", 0.1276, 0.8056, 0.8834], ["Zr", 0.1574, 0.5006, 0.7257], ["O", 0.959, 0.5919, 0.9036], ["O", 0.8937, 0.7055, 0.7619], ["Ga", 0.334, 0.4973, 0.6611], ["O", 0.1288, 0.3794, 0.8609], ["Zr", 0.6383, 0.2766, 0.8382], ["O", 0.7022, 0.8589, 0.9595], ["O", 0.2022, 0.1789, 0.8997], ["O", 0.5349, 0.029, 0.6493], ["O", 0.8512, 0.0092, 0.6971], ["O", 0.2946, 0.371, 0.8047], ["O", 0.0239, 0.0319, 0.6433], ["O", 0.9702, 0.0591, 0.8604], ["O", 0.4603, 0.6982, 0.916], ["O", 0.3452, 0.7296, 0.7325], ["O", 0.6712, 0.6125, 0.9144], ["Ga", 0.3787, 0.5531, 0.7906], ["O", 0.4088, 0.0297, 0.7067], ["Ga", 0.3175, 0.8186, 0.8137], ["Zr", 0.8968, 0.884, 0.6728], ["O", 0.6924, 0.1875, 0.6934], ["Ga", 0.6207, 0.4694, 0.9422], ["Ga", 0.4728, 0.9326, 0.8667], ["O", 0.1708, 0.9068, 0.7419], ["Ga", 0.6218, 0.7846, 0.8347], ["O", 0.8336, 0.1891, 0.6501], ["Ga", 0.916, 0.027, 0.8221], ["Ga", 0.6403, 0.5707, 0.8753], ["Ga", 0.6952, 0.0205, 0.6704], ["Ga", 0.8605, 0.3465, 0.6748], ["O", 0.0037, 0.3877, 0.7013], ["O", 0.7477, 0.2703, 0.8051], ["O", 0.8353, 0.3084, 0.8599], ["O", 0.5221, 0.3482, 0.6965], ["Ga", 0.3415, 0.2405, 0.8183], ["O", 0.4696, 0.919, 0.7927], ["O", 0.7272, 0.7486, 0.8605], ["Zr", 0.5019, 0.1712, 0.6735], ["O", 0.3389, 0.1582, 0.6483], ["O", 0.6186, 0.3187, 0.9622], ["Zr", 0.0609, 0.8947, 0.7813], ["Zr", 0.3587, 0.8226, 0.9317], ["Ga", 0.2891, 0.8545, 0.7208], ["Ga", 0.8653, 0.0296, 0.9398], ["O", 0.57, 0.0778, 0.8421], ["O", 0.1733, 0.3662, 0.964], ["Ga", 0.0709, 0.2208, 0.8844], ["O", 0.2885, 0.9661, 0.9127], ["O", 0.3338, 0.669, 0.9628], ["Ga", 0.9796, 0.3454, 0.8341], ["O", 0.5723, 0.6098, 0.7039], ["O", 0.2385, 0.6976, 0.8972], ["O", 0.0937, 0.987, 0.6916], ["O", 0.9839, 0.4719, 0.9599], ["O", 0.1797, 0.3765, 0.7542], ["Ga", 0.1873, 0.0806, 0.7256], ["Zr", 0.6612, 0.0737, 0.7925], ["Ga", 0.5224, 0.739, 0.723], ["O", 0.489, 0.5067, 0.9615], ["O", 0.4458, 0.4887, 0.8711], ["Ga", 0.089, 0.5949, 0.7907]]}, "structure_after_r2scan": {"lattice_angstrom": [[9.567, 5.524, 0.0], [-9.567, 5.524, 0.0], [0.0, 0.0, 46.128]], "sites_fractional": [["Ga", 0.9983, 0.5005, 0.6077], ["Ga", 0.1682, 0.8375, 0.6078], ["Ga", 0.0042, 0.0079, 0.6042], ["Ga", 0.1701, 0.3337, 0.6075], ["Ga", 0.3317, 0.6691, 0.6075], ["Ga", 0.337, 0.1692, 0.6075], ["Ga", 0.5044, 0.5058, 0.6081], ["Ga", 0.6736, 0.8412, 0.6102], ["Ga", 0.5054, 0.0059, 0.6096], ["Ga", 0.6692, 0.3391, 0.6093], ["Ga", 0.835, 0.6735, 0.608], ["Ga", 0.837, 0.1736, 0.6099], ["N", 0.1656, 0.6674, 0.5938], ["N", 0.3382, 0.0031, 0.5945], ["N", 0.1743, 0.1723, 0.5926], ["N", 0.336, 0.504, 0.5944], ["N", 0.5027, 0.8366, 0.5962], ["N", 0.5027, 0.338, 0.5946], ["N", 0.6683, 0.6738, 0.5943], ["N", 0.8347, 0.0075, 0.5939], ["N", 0.6707, 0.1736, 0.5947], ["N", 0.8339, 0.5051, 0.5947], ["N", 0.0016, 0.8374, 0.5936], ["N", 0.0039, 0.3362, 0.5948], ["Ga", 0.1663, 0.6665, 0.5518], ["Ga", 0.3344, 0.0004, 0.5522], ["Ga", 0.1684, 0.1679, 0.5511], ["Ga", 0.3338, 0.5005, 0.5521], ["Ga", 0.501, 0.8342, 0.5529], ["Ga", 0.5007, 0.334, 0.5523], ["Ga", 0.6669, 0.6681, 0.5522], ["Ga", 0.8324, 0.0011, 0.552], ["Ga", 0.6674, 0.1678, 0.5526], ["Ga", 0.833, 0.5005, 0.5522], ["Ga", 0.0001, 0.833, 0.5516], ["Ga", 0.0001, 0.3331, 0.5523], ["N", 0.0, 0.5, 0.5381], ["N", 0.1667, 0.8333, 0.5381], ["N", 0.0, 0.0, 0.5381], ["N", 0.1667, 0.3333, 0.5381], ["N", 0.3333, 0.6667, 0.5381], ["N", 0.3333, 0.1667, 0.5381], ["N", 0.5, 0.5, 0.5381], ["N", 0.6667, 0.8333, 0.5381], ["N", 0.5, 0.0, 0.5381], ["N", 0.6667, 0.3333, 0.5381], ["N", 0.8333, 0.6667, 0.5381], ["N", 0.8333, 0.1667, 0.5381], ["Ga", 0.0, 0.5, 0.4956], ["Ga", 0.1667, 0.8333, 0.4956], ["Ga", 0.0, 0.0, 0.4956], ["Ga", 0.1667, 0.3333, 0.4956], ["Ga", 0.3333, 0.6667, 0.4956], ["Ga", 0.3333, 0.1667, 0.4956], ["Ga", 0.5, 0.5, 0.4956], ["Ga", 0.6667, 0.8333, 0.4956], ["Ga", 0.5, 0.0, 0.4956], ["Ga", 0.6667, 0.3333, 0.4956], ["Ga", 0.8333, 0.6667, 0.4956], ["Ga", 0.8333, 0.1667, 0.4956], ["N", 0.1667, 0.6667, 0.4818], ["N", 0.3333, 1.0, 0.4818], ["N", 0.1667, 0.1667, 0.4818], ["N", 0.3333, 0.5, 0.4818], ["N", 0.5, 0.8333, 0.4818], ["N", 0.5, 0.3333, 0.4818], ["N", 0.6667, 0.6667, 0.4818], ["N", 0.8333, 1.0, 0.4818], ["N", 0.6667, 0.1667, 0.4818], ["N", 0.8333, 0.5, 0.4818], ["N", 0.0, 0.8333, 0.4818], ["N", 1.0, 0.3333, 0.4818], ["Ga", 0.1667, 0.6667, 0.4393], ["Ga", 0.3333, 1.0, 0.4393], ["Ga", 0.1667, 0.1667, 0.4393], ["Ga", 0.3333, 0.5, 0.4393], ["Ga", 0.5, 0.8333, 0.4393], ["Ga", 0.5, 0.3333, 0.4393], ["Ga", 0.6667, 0.6667, 0.4393], ["Ga", 0.8333, 1.0, 0.4393], ["Ga", 0.6667, 0.1667, 0.4393], ["Ga", 0.8333, 0.5, 0.4393], ["Ga", 0.0, 0.8333, 0.4393], ["Ga", 1.0, 0.3333, 0.4393], ["N", 0.0, 0.5, 0.4255], ["N", 0.1667, 0.8333, 0.4255], ["N", 0.0, 0.0, 0.4255], ["N", 0.1667, 0.3333, 0.4255], ["N", 0.3333, 0.6667, 0.4255], ["N", 0.3333, 0.1667, 0.4255], ["N", 0.5, 0.5, 0.4255], ["N", 0.6667, 0.8333, 0.4255], ["N", 0.5, 0.0, 0.4255], ["N", 0.6667, 0.3333, 0.4255], ["N", 0.8333, 0.6667, 0.4255], ["N", 0.8333, 0.1667, 0.4255], ["Ga", 0.0, 0.5, 0.383], ["Ga", 0.1667, 0.8333, 0.383], ["Ga", 0.0, 0.0, 0.383], ["Ga", 0.1667, 0.3333, 0.383], ["Ga", 0.3333, 0.6667, 0.383], ["Ga", 0.3333, 0.1667, 0.383], ["Ga", 0.5, 0.5, 0.383], ["Ga", 0.6667, 0.8333, 0.383], ["Ga", 0.5, 0.0, 0.383], ["Ga", 0.6667, 0.3333, 0.383], ["Ga", 0.8333, 0.6667, 0.383], ["Ga", 0.8333, 0.1667, 0.383], ["N", 0.1667, 0.6667, 0.3692], ["N", 0.3333, 1.0, 0.3692], ["N", 0.1667, 0.1667, 0.3692], ["N", 0.3333, 0.5, 0.3692], ["N", 0.5, 0.8333, 0.3692], ["N", 0.5, 0.3333, 0.3692], ["N", 0.6667, 0.6667, 0.3692], ["N", 0.8333, 1.0, 0.3692], ["N", 0.6667, 0.1667, 0.3692], ["N", 0.8333, 0.5, 0.3692], ["N", 0.0, 0.8333, 0.3692], ["N", 1.0, 0.3333, 0.3692], ["H", 0.3333, 1.0, 0.3471], ["H", 0.1667, 0.1667, 0.3471], ["H", 0.3333, 0.5, 0.3471], ["H", 0.5, 0.8333, 0.3471], ["H", 0.6667, 0.6667, 0.3471], ["H", 0.6667, 0.1667, 0.3471], ["H", 0.8333, 0.5, 0.3471], ["H", 0.0, 0.8333, 0.3471], ["H", 1.0, 0.3333, 0.3471], ["Ga", 0.997, 0.4904, 0.0006], ["Ga", 0.1619, 0.8237, 0.9974], ["Ga", 0.001, 1.0, 0.9978], ["Ga", 0.1665, 0.3304, 0.0033], ["Ga", 0.3305, 0.6654, 0.0032], ["Ga", 0.3284, 0.1597, 0.9972], ["Ga", 0.4951, 0.4964, 0.002], ["Ga", 0.6677, 0.832, 0.9992], ["Ga", 0.4959, 0.9957, 0.0], ["Ga", 0.6609, 0.3282, 0.0003], ["Ga", 0.8288, 0.6576, 0.9992], ["Ga", 0.8326, 0.1623, 0.0017], ["N", 0.1604, 0.6609, 0.0144], ["N", 0.3264, 0.9919, 0.0129], ["N", 0.166, 0.1619, 0.0138], ["N", 0.3328, 0.4998, 0.0158], ["N", 0.5018, 0.8327, 0.014], ["N", 0.4927, 0.3274, 0.014], ["N", 0.666, 0.6639, 0.0133], ["N", 0.8343, 0.9954, 0.014], ["N", 0.6636, 0.1624, 0.0135], ["N", 0.8307, 0.4928, 0.0141], ["N", 0.9972, 0.8289, 0.0114], ["N", 0.9982, 0.3289, 0.0155], ["Ga", 0.1652, 0.6665, 0.0564], ["Ga", 0.3318, 0.9989, 0.0554], ["Ga", 0.1669, 0.1651, 0.056], ["Ga", 0.3336, 0.5001, 0.0574], ["Ga", 0.5013, 0.8342, 0.0563], ["Ga", 0.4982, 0.3317, 0.0561], ["Ga", 0.6672, 0.667, 0.056], ["Ga", 0.8341, 0.9992, 0.0561], ["Ga", 0.6661, 0.1662, 0.0561], ["Ga", 0.833, 0.499, 0.0562], ["Ga", 0.0001, 0.8331, 0.055], ["Ga", 0.9997, 0.3333, 0.0571], ["N", 0.0, 0.5, 0.0702], ["N", 0.1667, 0.8333, 0.0702], ["N", 0.0, 0.0, 0.0702], ["N", 0.1667, 0.3333, 0.0702], ["N", 0.3333, 0.6667, 0.0702], ["N", 0.3333, 0.1667, 0.0702], ["N", 0.5, 0.5, 0.0702], ["N", 0.6667, 0.8333, 0.0702], ["N", 0.5, 0.0, 0.0702], ["N", 0.6667, 0.3333, 0.0702], ["N", 0.8333, 0.6667, 0.0702], ["N", 0.8333, 0.1667, 0.0702], ["Ga", 0.0, 0.5, 0.1126], ["Ga", 0.1667, 0.8333, 0.1126], ["Ga", 0.0, 0.0, 0.1126], ["Ga", 0.1667, 0.3333, 0.1126], ["Ga", 0.3333, 0.6667, 0.1126], ["Ga", 0.3333, 0.1667, 0.1126], ["Ga", 0.5, 0.5, 0.1126], ["Ga", 0.6667, 0.8333, 0.1126], ["Ga", 0.5, 0.0, 0.1126], ["Ga", 0.6667, 0.3333, 0.1126], ["Ga", 0.8333, 0.6667, 0.1126], ["Ga", 0.8333, 0.1667, 0.1126], ["N", 0.1667, 0.6667, 0.1265], ["N", 0.3333, 1.0, 0.1265], ["N", 0.1667, 0.1667, 0.1265], ["N", 0.3333, 0.5, 0.1265], ["N", 0.5, 0.8333, 0.1265], ["N", 0.5, 0.3333, 0.1265], ["N", 0.6667, 0.6667, 0.1265], ["N", 0.8333, 1.0, 0.1265], ["N", 0.6667, 0.1667, 0.1265], ["N", 0.8333, 0.5, 0.1265], ["N", 0.0, 0.8333, 0.1265], ["N", 1.0, 0.3333, 0.1265], ["Ga", 0.1667, 0.6667, 0.1689], ["Ga", 0.3333, 1.0, 0.1689], ["Ga", 0.1667, 0.1667, 0.1689], ["Ga", 0.3333, 0.5, 0.1689], ["Ga", 0.5, 0.8333, 0.1689], ["Ga", 0.5, 0.3333, 0.1689], ["Ga", 0.6667, 0.6667, 0.1689], ["Ga", 0.8333, 1.0, 0.1689], ["Ga", 0.6667, 0.1667, 0.1689], ["Ga", 0.8333, 0.5, 0.1689], ["Ga", 0.0, 0.8333, 0.1689], ["Ga", 1.0, 0.3333, 0.1689], ["N", 0.0, 0.5, 0.1828], ["N", 0.1667, 0.8333, 0.1828], ["N", 0.0, 0.0, 0.1828], ["N", 0.1667, 0.3333, 0.1828], ["N", 0.3333, 0.6667, 0.1828], ["N", 0.3333, 0.1667, 0.1828], ["N", 0.5, 0.5, 0.1828], ["N", 0.6667, 0.8333, 0.1828], ["N", 0.5, 0.0, 0.1828], ["N", 0.6667, 0.3333, 0.1828], ["N", 0.8333, 0.6667, 0.1828], ["N", 0.8333, 0.1667, 0.1828], ["Ga", 0.0, 0.5, 0.2252], ["Ga", 0.1667, 0.8333, 0.2252], ["Ga", 0.0, 0.0, 0.2252], ["Ga", 0.1667, 0.3333, 0.2252], ["Ga", 0.3333, 0.6667, 0.2252], ["Ga", 0.3333, 0.1667, 0.2252], ["Ga", 0.5, 0.5, 0.2252], ["Ga", 0.6667, 0.8333, 0.2252], ["Ga", 0.5, 0.0, 0.2252], ["Ga", 0.6667, 0.3333, 0.2252], ["Ga", 0.8333, 0.6667, 0.2252], ["Ga", 0.8333, 0.1667, 0.2252], ["N", 0.1667, 0.6667, 0.2391], ["N", 0.3333, 1.0, 0.2391], ["N", 0.1667, 0.1667, 0.2391], ["N", 0.3333, 0.5, 0.2391], ["N", 0.5, 0.8333, 0.2391], ["N", 0.5, 0.3333, 0.2391], ["N", 0.6667, 0.6667, 0.2391], ["N", 0.8333, 1.0, 0.2391], ["N", 0.6667, 0.1667, 0.2391], ["N", 0.8333, 0.5, 0.2391], ["N", 0.0, 0.8333, 0.2391], ["N", 1.0, 0.3333, 0.2391], ["H", 0.3333, 1.0, 0.2612], ["H", 0.1667, 0.1667, 0.2612], ["H", 0.3333, 0.5, 0.2612], ["H", 0.5, 0.8333, 0.2612], ["H", 0.6667, 0.6667, 0.2612], ["H", 0.6667, 0.1667, 0.2612], ["H", 0.8333, 0.5, 0.2612], ["H", 0.0, 0.8333, 0.2612], ["H", 1.0, 0.3333, 0.2612], ["O", 0.2481, 0.2468, 0.7023], ["O", 0.7156, 0.9581, 0.8201], ["Ga", 0.3344, 0.5179, 0.9457], ["Ga", 0.5223, 0.2762, 0.7646], ["O", 0.2069, 0.452, 0.9149], ["O", 0.137, 0.6955, 0.7008], ["Ga", 0.85, 0.9995, 0.7364], ["O", 0.2743, 0.6347, 0.8008], ["O", 0.2962, 0.6364, 0.648], ["O", 0.4769, 0.9888, 0.96], ["O", 0.7864, 0.9097, 0.9073], ["O", 0.8518, 0.7311, 0.7021], ["Ga", 0.3706, 0.2966, 0.8863], ["Ga", 0.974, 0.621, 0.9435], ["O", 0.9547, 0.1979, 0.9141], ["O", 0.5087, 0.2732, 0.8042], ["O", 0.319, 0.5116, 0.7007], ["O", 0.0337, 0.0627, 0.7522], ["Zr", 0.4181, 0.4136, 0.7232], ["O", 0.0285, 0.891, 0.9083], ["Ga", 0.0217, 0.3298, 0.9435], ["Zr", 0.6819, 0.5435, 0.6779], ["O", 0.2014, 0.3272, 0.6472], ["O", 0.5616, 0.6467, 0.8061], ["Ga", 0.6388, 0.7575, 0.925], ["O", 0.1438, 0.7762, 0.9567], ["Ga", 0.8951, 0.8749, 0.8793], ["O", 0.5045, 0.5202, 0.6485], ["O", 0.5821, 0.9158, 0.7044], ["O", 0.4531, 0.7557, 0.8547], ["Zr", 0.9494, 0.645, 0.7227], ["O", 0.4872, 0.3205, 0.9159], ["Ga", 0.1319, 0.2353, 0.7813], ["Ga", 0.1822, 0.1599, 0.6661], ["O", 0.316, 0.1307, 0.9577], ["O", 0.6102, 0.4651, 0.7549], ["O", 0.2855, 0.8683, 0.8507], ["O", 0.1639, 0.821, 0.6466], ["O", 0.0044, 0.5096, 0.8221], ["Ga", 0.1664, 0.0398, 0.9312], ["O", 0.8826, 0.8704, 0.7993], ["O", 0.8136, 0.6088, 0.9598], ["Ga", 0.1458, 0.6634, 0.6609], ["O", 0.0422, 0.5648, 0.7524], ["O", 0.98, 0.2047, 0.8073], ["O", 0.7146, 0.8835, 0.6497], ["O", 0.8245, 0.4871, 0.6973], ["Ga", 0.6166, 0.0775, 0.7256], ["Zr", 0.2954, 0.5645, 0.88], ["O", 0.6965, 0.4525, 0.8652], ["O", 0.8635, 0.1716, 0.9627], ["O", 0.7576, 0.0804, 0.7529], ["O", 0.014, 0.0206, 0.9573], ["O", 0.6632, 0.3529, 0.6497], ["O", 0.509, 0.9635, 0.9058], ["O", 0.3453, 0.2294, 0.7502], ["O", 0.7029, 0.8167, 0.7458], ["O", 0.9863, 0.7994, 0.8565], ["Ga", 0.8193, 0.4169, 0.8894], ["O", 0.6919, 0.2658, 0.9101], ["O", 0.1697, 0.0944, 0.8015], ["O", 0.8148, 0.6903, 0.6474], ["O", 0.5789, 0.1536, 0.757], ["Zr", 0.5115, 0.15, 0.9295], ["O", 0.146, 0.7869, 0.7971], ["O", 0.4049, 0.2235, 0.8541], ["O", 0.9897, 0.4995, 0.6483], ["O", 0.4631, 0.587, 0.754], ["Zr", 0.6893, 0.6643, 0.7703], ["Zr", 0.1222, 0.8056, 0.8829], ["Zr", 0.1618, 0.5056, 0.7261], ["O", 0.9549, 0.5893, 0.9039], ["O", 0.893, 0.7074, 0.7612], ["Ga", 0.3359, 0.4999, 0.6616], ["O", 0.1233, 0.3746, 0.8605], ["Zr", 0.6324, 0.2697, 0.8398], ["O", 0.6968, 0.8588, 0.9594], ["O", 0.1953, 0.1824, 0.9005], ["O", 0.5363, 0.0336, 0.6493], ["O", 0.8523, 0.0136, 0.697], ["O", 0.2939, 0.3673, 0.8048], ["O", 0.0253, 0.0352, 0.6432], ["O", 0.9634, 0.0498, 0.8596], ["O", 0.4507, 0.6829, 0.9165], ["O", 0.3469, 0.7331, 0.7325], ["O", 0.6684, 0.6101, 0.9144], ["Ga", 0.373, 0.548, 0.7899], ["O", 0.4128, 0.0333, 0.7071], ["Ga", 0.3153, 0.8185, 0.8139], ["Zr", 0.8969, 0.8882, 0.6726], ["O", 0.6955, 0.191, 0.6935], ["Ga", 0.6161, 0.4662, 0.9421], ["Ga", 0.4622, 0.9254, 0.8678], ["O", 0.1677, 0.9066, 0.7412], ["Ga", 0.6098, 0.7804, 0.8349], ["O", 0.8353, 0.1921, 0.65], ["Ga", 0.9068, 0.0206, 0.8214], ["Ga", 0.6282, 0.5653, 0.8757], ["Ga", 0.6963, 0.024, 0.6703], ["Ga", 0.8659, 0.349, 0.6754], ["O", 0.0113, 0.3913, 0.7011], ["O", 0.7461, 0.2658, 0.8067], ["O", 0.8333, 0.3105, 0.8602], ["O", 0.5285, 0.3521, 0.6972], ["Ga", 0.337, 0.234, 0.8184], ["O", 0.4646, 0.9231, 0.7924], ["O", 0.7141, 0.7428, 0.8606], ["Zr", 0.5042, 0.1764, 0.6735], ["O", 0.3408, 0.1615, 0.6484], ["O", 0.6186, 0.3168, 0.9615], ["Zr", 0.0582, 0.893, 0.7809], ["Zr", 0.3507, 0.8185, 0.9326], ["Ga", 0.2905, 0.8576, 0.7208], ["Ga", 0.8619, 0.0291, 0.9396], ["O", 0.5641, 0.072, 0.844], ["O", 0.1799, 0.3603, 0.9643], ["Ga", 0.0596, 0.2116, 0.8829], ["O", 0.2896, 0.9737, 0.913], ["O", 0.3311, 0.6693, 0.9635], ["Ga", 0.9708, 0.3417, 0.8335], ["O", 0.5775, 0.6122, 0.7042], ["O", 0.2368, 0.7034, 0.8966], ["O", 0.0951, 0.9926, 0.6915], ["O", 0.9897, 0.4712, 0.9594], ["O", 0.1808, 0.3836, 0.756], ["Ga", 0.1876, 0.0846, 0.7257], ["Zr", 0.6583, 0.0733, 0.792], ["Ga", 0.5234, 0.7405, 0.7229], ["O", 0.4884, 0.5085, 0.9613], ["O", 0.4311, 0.4825, 0.8735], ["Ga", 0.0891, 0.5956, 0.7902]]}, "definitions": "The barrier for holes is the channel's valence edge less the insulator's, and that for electrons is the insulator's conduction edge less the channel's. By our own rule, the glass's valence edge passes over one filled level for every 20 anions, which in oxides usually puts it 0.2 to 0.7 eV under the highest, and with nitrogen can put it further. Its conduction edge passes over up to as many empty levels that are spread over fewer than ten atoms.", "run_times": ["r²SCAN and HSE06 on the channel's crystal (4 atoms): 11 s on 16 vCPUs (Intel Xeon).", "melt, quench and vibrations of the glass with PET-MAD, 6 runs (114 atoms): 2,698 to 2,878 s each on 4 vCPUs (AMD EPYC).", "r²SCAN relaxation of the glass in the DFT code, 6 runs (114 atoms): 90 to 799 s each on 16 vCPUs (AMD EPYC, Intel Xeon).", "levels of the glass in the DFT code, once with HSE06 and twice with dielectric-dependent PBE0, 6 runs (114 atoms): 331 to 737 s each on 16 vCPUs (AMD EPYC, Intel Xeon).", "melt and quench of the insulator on the channel with PET-MAD, 10 runs (299 atoms): 1,353 to 1,959 s each on 16 vCPUs (AMD EPYC).", "r²SCAN relaxation of the stack in the DFT code, 10 runs (389 atoms): 362 to 1,018 s each on 16 vCPUs (Intel Xeon)."]}